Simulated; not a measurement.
{"formula": "RbBiSn2Cl8", "space_group": "P-1", "property": "Bader charges", "method": {"name": "r²SCAN+rVV10, with Bader's analysis of the density", "program": "our DFT code", "known_error": "In our tests on over 100 crystals, our DFT code's and VASP's mean charges of an element differed by 0.01 e in the median, and by about 0.3 e at most, in perchlorates, where our DFT code's match a calculation with all the electrons."}, "notes": ["A Bader charge is not an oxidation state: in a salt it's usually smaller, and in an alloy it also counts how the atoms share the space.", "Our own script averages the atoms' charges, and gives any maximum of the density on a bond between two like atoms of a non-metal or metalloid to those atoms.", "The values leave out spin–orbit coupling.", "The remaining notes are on the crystal's structure and ground state.", "Without spin–orbit coupling, the gap in r²SCAN+rVV10 of a compound of Pb, Bi or Po can be far wider than the real one, as it is in PbTe and Bi₂Te₃.", "With spin–orbit coupling a gap in r²SCAN+rVV10 is usually too narrow, so it needn't be nearer the real one than the gap without."], "caution": "The crystal's structure or ground state is in some doubt; see the notes after the results.", "values": {"mean_charges_e": {"Rb": 0.88, "Bi": 1.78, "Sn": 1.34, "Cl": -0.67}, "mean_basin_volumes_Å3": {"Rb": 28.4, "Bi": 20.6, "Sn": 26.1, "Cl": 32.8}}, "structure": {"cell": {"a": 6.064, "b": 6.676, "c": 9.302, "alpha": 83.57, "beta": 86.81, "gamma": 90.15}, "sites": [["Rb", "1a", 0, 0, 0], ["Bi", "1b", 0, 0, 0.5], ["Sn", "2i", 0.5248, 0.508, 0.2455], ["Cl", "2i", 0.2348, 0.8368, 0.2885], ["Cl", "2i", 0.2557, 0.3447, 0.463], ["Cl", "2i", 0.2707, 0.865, 0.7146], ["Cl", "2i", 0.2492, 0.4, 0.0764]], "relaxed_in": "r²SCAN+rVV10", "starting_structure": "a calculated one from the Alexandria database"}, "ground_state": {"method": "r²SCAN+rVV10", "program": "our DFT code", "energy_above_hull_meV_per_atom": 57, "magnetic_order": "none"}, "notes_on_the_results": {"notes": ["The basins leave out 3% of the cell, where the density is under 0.001 electrons per bohr³.", "The remaining notes are on the crystal's structure and ground state.", "The crystal's relaxation moved far from the starting structure."]}, "run_times": {"this_property": ["Our DFT code, r²SCAN+rVV10 single point with Bader charges (12 atoms, 108 k-points): 17 s on 16 vCPUs (Intel Xeon)."]}}